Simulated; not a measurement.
{"material": "amorphous Si₁₅Ge₅Se₈₀", "family": "infrared chalcogenide glasses", "design": {"base": "Se", "second": "Ge", "second_percent": 5, "third": "Si", "third_percent": 15, "fourth": null, "fourth_percent": 0}, "nominal_atomic_percent": {"Ge": 5.0, "Se": 80.0, "Si": 15.0}, "method": "One cell of this glass, which learned potentials quenched from the melt and DFT then relaxed. One cell's values scatter about the glass's. The melts were cooled under a load, which was chosen to bring six trial glasses near their measured densities. So fast a quench leaves more disorder than a real glass has, and the composition may really crystallise or unmix. VASP then calculated the cells in r²SCAN+rVV10 at one k-point, without spin. A cell counts as relaxed if no force is over 0.15 eV/Å. A learned potential proposes how the ions follow a strain or a field, and directions in which it slides are pinned. That can leave one cell's modulus a fifth too high. The moduli are Voigt's averages, an upper bound. Neighbours are counted within 0.4 Å of the sum of their covalent radii but not across four-membered rings, and their means are over the atoms. The mean bond length averages each kind of bond's median. The formation energy is from the elements' crystals and molecules, whose runs had their own cutoff and k-meshes, with no correction. The electrons' responses are plain r²SCAN's. The spectrum is of independent electrons on a finer mesh, with the empty bands raised by HSE06's shift. Tauc's line is fitted where α is 100,000 to 400,000 per cm. The index is at 1550 nm, from that spectrum alone. The index leaves out the defects' absorption, below the Tauc gap or under 0.25 eV in r²SCAN. A nearly gapless cell's index can be a fifth from the others'.", "check_against_measurements": {"summary": "Against measurements on chalcogenide films and glasses, this method's mean error, and its root-mean-square error in a change, were: density 3% low and 4% (32 cases, and 1 with no value); Young's modulus 14% low and 20% (32 cases); index 7% high and 11% (18 cases); dielectric constant κ 4% high and 24% (8 cases, and 2 with no value); Tauc gap 22% low and 29% (27 cases). Over amorphous materials of all sorts, they were 1% high and 2% for 50 bond lengths, and 1% high and 13% for 53 coordination numbers. Between like materials the Tauc gap did no better than predicting no change. There were too few cases to judge dielectric constant κ. No formation energy or thermal conductivity was compared.", "properties": {"density": {"bar": "met", "least_change_taken_as_resolved": "10%"}, "Young's modulus": {"bar": "missed, with an error in a change of 20%, against a bar of 13% and 44% for predicting no change", "least_change_taken_as_resolved": "22%"}, "refractive index": {"bar": "missed, with an error in a change of 11%, against a bar of 3.5% and 22% for predicting no change", "least_change_taken_as_resolved": "13%"}, "mean bond length": {"bar": "missed, with an error in a change of 2.7% among films, against a bar of 2% and 22% for predicting no change", "least_change_taken_as_resolved": "4%"}, "mean coordination number": {"bar": "missed, with an error in a change of 13% (15% among films), against a bar of 10% and 69% for predicting no change", "least_change_taken_as_resolved": "17%"}}, "failed": {"Tauc gap, between like materials": "an error in a change of 29%, against a bar of 9% and 24% for predicting no change"}}, "atoms_in_the_cell": {"Ge": 5, "Se": 80, "Si": 15}, "density_g_per_cm3": 3.678, "youngs_modulus_gpa": 10.679, "mean_coordination": 2.4, "mean_bond_length_angstrom": 2.327, "formation_energy_ev_per_atom": -0.187, "static_dielectric_constant": 6.105, "refractive_index": 2.248, "tauc_gap_ev": 1.736, "bulk_modulus_gpa": 8.682, "shear_modulus_gpa": 4.123, "electronic_dielectric_constant": 5.084, "hse06_gap_between_levels_at_gamma_ev": 2.119, "failures": [], "structure_from_the_learned_potential": {"cubic_cell_side_angstrom": 14.659, "positions_angstrom": {"Ge": [[13.37, 1.652, 0.264], [2.721, 2.698, 7.458], [4.545, 4.323, 9.985], [7.933, 0.157, 7.11], [0.265, 12.182, 9.664]], "Se": [[8.737, 1.787, 13.281], [9.001, 8.831, 2.473], [10.105, 10.84, 10.249], [14.607, 14.472, 2.966], [7.67, 1.839, 8.778], [12.588, 9.021, 12.219], [2.188, 4.776, 10.016], [8.304, 8.342, 6.979], [13.394, 7.823, 4.288], [13.72, 5.647, 3.616], [0.079, 0.073, 13.883], [13.729, 11.332, 2.226], [12.878, 13.237, 9.057], [5.915, 3.017, 0.614], [7.394, 5.376, 13.138], [8.393, 6.894, 3.666], [0.548, 2.057, 3.422], [3.174, 0.912, 1.312], [9.269, 13.172, 8.181], [3.671, 14.403, 12.546], [12.208, 7.638, 1.049], [4.165, 10.687, 12.724], [0.166, 11.572, 5.577], [0.847, 11.921, 11.951], [3.093, 7.671, 7.72], [11.425, 0.717, 1.234], [0.742, 8.811, 0.185], [5.815, 6.843, 1.581], [3.498, 9.816, 6.763], [3.882, 7.791, 9.917], [12.711, 3.648, 7.893], [2.846, 0.85, 5.95], [1.7, 4.365, 6.105], [8.21, 10.401, 5.73], [3.723, 12.367, 9.484], [9.904, 13.81, 4.365], [12.698, 11.428, 0.115], [7.322, 10.008, 14.217], [10.533, 3.944, 8.581], [9.909, 7.317, 10.565], [13.418, 6.521, 9.702], [14.455, 5.753, 13.039], [8.902, 1.086, 5.125], [12.302, 2.925, 13.215], [6.658, 10.398, 8.971], [10.783, 14.192, 11.787], [5.754, 6.38, 10.091], [9.947, 1.737, 9.359], [11.872, 10.42, 7.084], [1.887, 13.624, 8.699], [14.488, 3.304, 1.502], [4.644, 9.507, 4.78], [9.946, 8.045, 0.507], [1.16, 7.681, 12.835], [14.567, 7.773, 6.39], [2.961, 8.509, 3.423], [1.635, 2.518, 9.552], [4.98, 3.29, 7.893], [9.686, 4.025, 1.179], [12.014, 13.984, 5.505], [11.788, 4.448, 4.323], [12.819, 0.213, 10.738], [11.321, 7.022, 8.667], [10.748, 5.678, 12.052], [3.56, 5.452, 13.528], [7.221, 12.813, 11.782], [5.914, 13.09, 0.604], [5.152, 2.757, 11.663], [4.452, 7.465, 14.451], [4.384, 2.124, 4.683], [10.972, 11.925, 12.18], [11.762, 10.841, 3.491], [0.409, 9.908, 9.043], [9.704, 7.104, 5.598], [5.125, 5.689, 4.973], [2.205, 12.248, 0.733], [12.582, 2.774, 5.716], [7.362, 8.99, 12.084], [2.696, 4.925, 2.557], [6.12, 13.345, 6.57]], "Si": [[3.808, 13.772, 0.083], [6.08, 11.732, 13.438], [10.523, 2.32, 14.555], [7.901, 10.851, 10.831], [4.158, 6.595, 3.119], [3.078, 12.393, 11.678], [3.406, 4.226, 4.608], [12.556, 11.786, 5.4], [14.105, 9.905, 6.999], [7.956, 3.591, 14.449], [5.441, 4.222, 13.387], [7.603, 11.827, 7.418], [1.285, 14.295, 1.123], [13.178, 9.226, 14.394], [12.762, 6.759, 11.88]]}}, "structure_relaxed_by_dft": {"cubic_cell_side_angstrom": 14.746, "positions_angstrom": {"Ge": [[13.45, 1.71, 0.506], [2.747, 2.74, 7.42], [4.504, 4.368, 9.954], [7.909, 0.136, 7.223], [0.249, 12.319, 9.704]], "Se": [[8.913, 1.715, 13.44], [8.993, 8.917, 2.525], [10.188, 10.931, 10.329], [14.697, 14.519, 3.114], [7.747, 1.906, 8.825], [12.709, 9.04, 12.326], [2.161, 4.871, 9.925], [8.5, 8.44, 7.091], [13.721, 8.018, 4.224], [14.01, 5.854, 3.51], [14.709, 0.066, 14.156], [13.728, 11.415, 2.283], [13.036, 13.545, 9.085], [5.893, 2.936, 0.422], [7.438, 5.268, 13.029], [8.506, 6.989, 3.783], [0.728, 1.937, 3.632], [3.16, 0.782, 1.442], [9.299, 13.268, 8.274], [3.666, 14.462, 12.681], [12.177, 7.682, 1.08], [4.108, 10.728, 12.786], [0.061, 11.665, 5.679], [0.788, 12.085, 12.014], [2.997, 7.751, 7.841], [11.467, 0.895, 1.522], [0.656, 8.802, 0.363], [5.949, 6.74, 1.56], [3.497, 9.844, 6.844], [3.86, 7.796, 10.008], [12.73, 3.209, 7.182], [2.943, 0.892, 5.9], [1.697, 4.388, 6.04], [8.234, 10.473, 5.829], [3.724, 12.393, 9.596], [9.902, 13.886, 4.42], [12.723, 11.47, 0.169], [7.257, 10.01, 14.333], [10.941, 3.774, 8.568], [10.215, 7.282, 10.43], [13.738, 6.509, 9.835], [14.592, 5.793, 13.222], [8.823, 1.028, 5.199], [12.419, 3.007, 13.539], [6.757, 10.399, 9.091], [10.902, 14.239, 11.937], [5.752, 6.399, 10.086], [10.02, 1.765, 9.43], [11.829, 10.506, 7.128], [1.944, 13.652, 8.702], [14.704, 3.26, 1.743], [4.786, 9.508, 4.937], [9.915, 8.114, 0.548], [1.201, 7.723, 13.101], [14.589, 7.877, 6.464], [3.198, 8.66, 3.382], [1.604, 2.6, 9.494], [5.005, 3.34, 7.869], [9.563, 4.127, 1.181], [12.017, 14.114, 5.554], [11.805, 5.015, 3.953], [12.931, 0.244, 10.912], [11.752, 7.006, 8.619], [10.918, 5.686, 12.018], [3.62, 5.505, 13.552], [7.267, 12.825, 11.921], [5.863, 13.074, 0.614], [5.001, 2.744, 11.608], [4.638, 7.438, 14.5], [4.461, 2.212, 4.655], [11.111, 11.961, 12.254], [11.761, 10.946, 3.547], [0.272, 10.01, 9.157], [9.927, 7.308, 5.64], [5.154, 5.751, 5.008], [2.133, 12.251, 0.683], [12.027, 2.942, 4.952], [7.468, 9.014, 12.2], [2.751, 5.037, 2.524], [6.096, 13.368, 6.746]], "Si": [[3.756, 13.777, 0.12], [6.039, 11.738, 13.52], [10.586, 2.408, 0.061], [7.984, 10.884, 10.955], [4.272, 6.659, 3.107], [3.037, 12.475, 11.773], [3.434, 4.296, 4.576], [12.541, 11.905, 5.474], [14.067, 9.999, 7.104], [7.962, 3.541, 14.432], [5.444, 4.192, 13.305], [7.634, 11.882, 7.541], [1.243, 14.289, 1.231], [13.209, 9.253, 14.532], [12.943, 6.777, 11.967]]}}, "run_times": ["melt and quench on a learned NEP in LAMMPS, and an anneal on PET-MAD-S 1.6, 6 runs (100 atoms): 712 to 1,035 s each on 4 vCPUs (AMD EPYC, Intel Xeon).", "r²SCAN+rVV10 relaxation in VASP, 6 runs (100 atoms): 445 to 2,605 s each on 16 vCPUs (AMD EPYC).", "r²SCAN response to a field in VASP, 4 runs (100 atoms): 1,005 to 1,466 s each on 16 vCPUs (AMD EPYC, Intel Xeon).", "r²SCAN+rVV10 force constants in VASP, 4 runs (100 atoms): 474 to 816 s each on 16 vCPUs (AMD EPYC, Intel Xeon).", "r²SCAN+rVV10 elastic constants in VASP, 6 runs (100 atoms): 719 to 2,366 s each on 16 vCPUs (AMD EPYC, Intel Xeon).", "HSE06 levels in VASP, 4 runs (100 atoms): 200 to 494 s each on 16 vCPUs (AMD EPYC, Intel Xeon).", "r²SCAN optical spectrum in VASP, 4 runs (100 atoms): 425 to 493 s each on 16 vCPUs (AMD EPYC, Intel Xeon)."]}